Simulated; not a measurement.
{"formula": "La2Pd2O7", "space_group": "Fd-3m", "property": "Raman spectrum", "method": {"name": "harmonic modes at Γ, from force constants, Born charges and Raman tensors by perturbation theory in r²SCAN, with Placzek's formula for a powder's areas at 532 nm and 300 K, off resonance", "program": "The DFT code, with our own scripts for the modes, their symmetries and their areas", "known_error": "In our tests on 40 insulators, half of 110 measured Raman lines were met within 1.4%, and nine in ten within 7%; the line of largest area was the one that is measured strongest in 8 of 10 crystals (whose spectra we took from memory), and no efficiency was set against a measured one."}, "notes": ["Strongest means of largest area. Widths aren't calculated, and a narrow line may stand taller.", "Only a few kinds of bond are examined in naming a mode's motion, so it may also stretch others."], "caution": "Some of these results are doubtful; see the notes after them.", "values": {"lines_allowed_by_symmetry": 6, "strongest_line_cm-1": 299, "strongest_line_percent_of_area": 40, "strongest_line_efficiency_1e-9_per_cm_per_sr": 1300, "total_efficiency_1e-9_per_cm_per_sr": 3300, "lines": [{"frequency_cm-1": 299, "symmetry": "T2g", "area_percent_of_strongest": 100, "kinetic_energy_and_motion": "O 100%"}, {"frequency_cm-1": 395, "symmetry": "Eg", "area_percent_of_strongest": 89, "kinetic_energy_and_motion": "O 100%"}, {"frequency_cm-1": 420, "symmetry": "T2g", "area_percent_of_strongest": 34, "kinetic_energy_and_motion": "O 100%"}, {"frequency_cm-1": 486, "symmetry": "A1g", "area_percent_of_strongest": 26, "kinetic_energy_and_motion": "O 100%"}, {"frequency_cm-1": 538, "symmetry": "T2g", "area_percent_of_strongest": 2, "kinetic_energy_and_motion": "O 100%"}, {"frequency_cm-1": 575, "symmetry": "T2g", "area_percent_of_strongest": "<1", "kinetic_energy_and_motion": "O 100%; stretches Pd–O"}], "optical_modes_by_where_symmetry_allows_them": {"Raman": "A1g + Eg + 4T2g", "infrared": "7T1u", "neither Raman nor infrared": "3A2u + 3Eu + 2T1g + 4T2u"}, "mean_electronic_permittivity": 8.7}, "structure": {"origin_choice": 2, "cell": {"a": 10.509}, "sites": [["La", "16c", 0, 0, 0], ["Pd", "16d", 0.5, 0.5, 0.5], ["O", "8a", 0.125, 0.125, 0.125], ["O", "48f", 0.42, 0.125, 0.125]], "relaxed_in": "r²SCAN", "starting_structure": "a calculated one from the Alexandria database"}, "ground_state": {"method": "r²SCAN", "program": "dft", "energy_above_hull_meV_per_atom": 0, "magnetic_order": "none"}, "notes_on_the_results": {"notes": ["The line at 395 cm⁻¹ is 89% as strong as the strongest, so a small error could make them change places.", "For the three strongest lines, the sites with at least 15% of the kinetic energy are: O2 (98%) in the T2g line at 299 cm⁻¹; O2 (100%) in the Eg line at 395 cm⁻¹; O2 (83%) and O1 (17%) in the T2g line at 420 cm⁻¹. An element's sites are numbered in the structure's order.", "With a least direct gap of only 1.21 eV in r²SCAN, the Raman strengths are rough, and in our test a gap of 1.2 eV gave ZnO the wrong strongest line. They grow fast as a gap narrows, so any error in the gap shows in them, and a laser of 2.33 eV that is near the real gap, or above it, gives other strengths, by resonance.", "A separate calculation of its harmonic spectrum, by frozen waves, found no imaginary mode at its own wavevectors.", "The remaining notes are on the crystal's structure and ground state.", "In our tests on compounds of Rh, Ir, Pd, Pt or Au with oxygen or a halogen, so narrow a gap in r²SCAN was typically 45 to 65% narrower than HSE06's, which may itself be too wide."]}, "run_times": {"this_property": ["r²SCAN DFPT Γ-point phonons, permittivity and Born charges with their ground state (22 atoms, 5×5×5 k-mesh, further k-points of its own for the field's response): 57 s on 16 vCPUs (AMD EPYC).", "r²SCAN DFPT Raman tensors and χ⁽²⁾ with their ground state (22 atoms, 3×3×3 k-mesh, further k-points of its own for the field's response): 1.7 min on 16 vCPUs (Intel Xeon).", "Together these used 43 vCPU-minutes."]}}